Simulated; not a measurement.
{"formula": "YCoB", "space_group": "P4/nmm", "property": "one free layer's structure and bands, and the energy to peel it off the crystal", "method": {"name": "r²SCAN+rVV10", "program": "dft", "known_error": "Layers with moments or a Hubbard U are all but untested against measurement, and in our tests of r²SCAN+rVV10 on others its exfoliation energies lay within the wide scatter of measurements for three crystals and 35% under the one measurement for a fourth, and of gapless layers only graphene has been compared, whose work function it put 0.3 eV too low."}, "notes": ["The layer's values leave out spin–orbit coupling.", "r²SCAN can give a metal moments that the real one lacks, so the layer's may be false, and so may the bands that it has with them.", "The layer was relaxed with about 14 Å of vacuum between its images, keeping its symmetry, and wasn't tested for distortions or unstable vibrations. Its cell is converged to about 0.3% by its stress, with any steps made between relaxations in fixed cells.", "The space group and the ground state are the bulk crystal's, as are the sizes of the errors in the later notes, though their warnings about the method hold for the layer too."], "caution": "Some of these results are doubtful; see the notes after them.", "values": {"exfoliation_energy_meV_per_Å2": 121.2, "exfoliation_energy_meV_per_atom": 250, "layer_band_gap_eV": 0.0, "layer_states_at_fermi_level_per_eV_per_atom": 0.34, "layer_work_function_eV": 3.46, "layer_magnetic_order": "ferromagnetic", "layer_net_moment_μB_per_formula_unit": 0.73, "layer_thickness_between_outermost_nuclei_Å": 4.44, "layer_strain_when_freed_percent": -0.4, "layer_spacing_in_the_crystal_Å": 7.58, "shortest_contact_between_layers_Å": 3.93}, "structure": {"free_layer": {"layer_group_in_its_standard_setting": "p4/nmm", "cell": {"a": 3.5, "b": 3.5, "gamma": 90.0}, "columns": ["element", "x", "y", "height_Å", "moment_within_its_sphere_μB"], "atoms": [["Y", 0.5, 0.5, -2.218, 0.18], ["Y", 0.0, 0.0, 2.218, 0.18], ["Co", 0.0, 0.5, 0.0, 0.0], ["Co", 0.5, 0.0, 0.0, 0.0], ["B", 0.0, 0.0, -0.987, -0.01], ["B", 0.5, 0.5, 0.987, -0.01]], "relaxed_in": "r²SCAN+rVV10"}, "bulk_crystal": {"origin_choice": 2, "cell": {"a": 3.514, "c": 7.585}, "sites": [["Y", "2c", 0.25, 0.25, 0.2992], ["Co", "2a", 0.75, 0.25, 0], ["B", "2c", 0.25, 0.25, 0.8752]], "relaxed_in": "r²SCAN+rVV10", "starting_structure": "a calculated one from the Alexandria database"}}, "ground_state": {"method": "r²SCAN+rVV10", "program": "dft", "energy_above_hull_meV_per_atom": 0, "magnetic_order": "none"}, "notes_on_the_results": {"notes": ["Unlike the crystal, the free layer has moments, from a start with parallel spins, which alone was tried.", "The shortest contact between the crystal's layers is Y–Y, which may be partly a chemical bond, unlike those in the van der Waals crystals of our tests."]}, "run_times": {"this_property": ["r²SCAN+rVV10 single point, 4 runs (6 atoms): from 15 s (256 k-points, cell with vacuum) to 30 s (256 k-points, spin-polarised, cell with vacuum) on 4 vCPUs (AMD EPYC), summing to 87 s.", "r²SCAN+rVV10 single point (6 atoms, 2,304 k-points): 15 s on 16 vCPUs (AMD EPYC).", "r²SCAN+rVV10 relaxation in a fixed cell, 3 runs (6 atoms, 256 k-points, spin-polarised, cell with vacuum): from 12 s (4 steps) to 15 s (5 steps) on 16 vCPUs (AMD EPYC), summing to 40 s.", "r²SCAN+rVV10 single point with band energies (6 atoms, 256 k-points, bands at 124 k-points, spin-polarised, cell with vacuum): 16 s on 16 vCPUs (AMD EPYC).", "Together these used 25 vCPU-minutes."]}}